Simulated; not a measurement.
{"formula": "Sc3GaC", "space_group": "Pm-3m", "property": "pair of antisites", "of": {"defect": "Ga and Sc on each other's sites", "charge": 0}, "method": {"name": "r²SCAN supercell, relaxed in a fixed cell", "program": "dft", "known_error": "It wasn't checked against measurement; in our tests larger cells changed it by up to 0.52 eV, and may change it by more where the two atoms aren't neighbours or leave their sites."}, "notes": ["Two nearby atoms of unlike elements, from among Ga and Sc, were exchanged in a supercell of 50 atoms that repeats every 10.0 Å, and all atoms were relaxed in the fixed cell."], "caution": "The crystal's structure or ground state is in some doubt; see the notes after the results.", "values": {"energy_to_exchange_two_nearby_atoms_eV": 5.56}, "structure": {"cell": {"a": 4.467}, "sites": [["Sc", "3c", 0, 0.5, 0.5], ["Ga", "1a", 0, 0, 0], ["C", "1b", 0.5, 0.5, 0.5]], "relaxed_in": "r²SCAN", "starting_structure": "a calculated one from the Materials Project"}, "ground_state": {"method": "r²SCAN", "program": "dft", "energy_above_hull_meV_per_atom": 0, "magnetic_order": "none"}, "notes_on_the_results": {"notes": ["The pair is Ga–Sc (3.16 Å), whose exchange takes 5.56 eV.", "The mean distance to the atoms that were nearest to each site goes from 3.16 to 3.19 Å with Sc on Ga's site (11 Sc and 1 Ga, which end at 2.89 to 3.27 Å) and from 2.23 to 2.19 Å with Ga on Sc's site (2 C).", "The exchanged atoms' moments: Sc +0.7 μB, against +0.0 on its own site. Each is counted in a sphere whose size follows the atom's shortest bond, so part of a change can come from that. It has a moment of 3.83 μB.", "A learned potential (PET-OMat) gave DFT its first guess, and found no other low minimum by pushing the atoms around this pair, leaving aside any in which it goes back.", "The remaining notes are on the crystal's structure and ground state.", "The ground state's bands, in r²SCAN, touch or overlap only slightly, and that functional can close a real gap."]}, "run_times": {"this_property": ["The learned potential PET-OMat, relaxations of a supercell with an antisite pair (50 atoms, 1 defect position): 27 s on 16 vCPUs (AMD EPYC).", "r²SCAN relaxation in a fixed cell, 3 runs (50 atoms, 3×3×3 k-mesh): from 51 s (4 steps) to 3.6 min (spin-polarised, 5 steps) on 16 vCPUs (AMD EPYC), summing to 6.1 min.", "r²SCAN single point, 2 runs (50 atoms, spin-polarised): 4.7 min (3×3×3 k-mesh) and 11 min (180 k-points) on 16 vCPUs (AMD EPYC).", "r²SCAN single point, 2 runs (5 atoms): 10 s (270 k-points) and 41 s (1,800 k-points) on 4 vCPUs (AMD EPYC).", "Together these used 6.1 vCPU-hours.", "Its runs, timed or not, include those on the perfect crystal."]}}